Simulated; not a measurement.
{"formula": "MnScF5", "space_group": "C2/c", "property": "electronic permittivity and Born charges", "method": {"name": "HSE06 perturbation theory, with the ions held, on the structure from r²SCAN+U (U = 1.7 eV on Mn), in its magnetic order", "program": "dft", "known_error": "In our tests of HSE06 on 15 magnetic insulators, beside four in which it gave no value or didn't finish, the electronic permittivity was typically 6% from the measured one, and no crystal's mean error was much over 10%, except in two compounds of Eu, whose values were 20 and 51% too high."}, "notes": ["The indices and the reflectance, at normal incidence, hold well below the gap and above the vibrations, and the polarisability is by Clausius and Mossotti's relation. A single permittivity is a mean over directions, and the single index and the reflectance follow from the mean electronic permittivity. The principal indices are listed lowest first, and the birefringence is their spread.", "Tensors have x along a and y in the plane of a and b, and a Born tensor is that of the atom at its site's listed position, with a row for each direction of the field. An element's sites are numbered in the structure's order.", "The structure's stability wasn't tested in HSE06.", "The remaining notes are on the crystal's structure and ground state.", "In our tests on five chlorides and bromides, the gap in r²SCAN with a U was up to 1.5 eV too narrow. We have tested no fluoride, whose gap may be several eV too narrow.", "r²SCAN+U can choose the wrong magnetic order, or give one to a crystal that really has none."], "values": {"electronic_permittivity": 2.19, "refractive_index": 1.48, "principal_refractive_indices": [1.455, 1.487, 1.492], "birefringence": 0.038, "reflectance_below_the_gap": 0.037, "electronic_polarisability_Å3_per_formula_unit": 6.71, "electronic_permittivity_tensor": [[2.2, 0, 0.05], [0, 2.21, 0], [0.05, 0, 2.14]], "born_charges_e": [{"site": "Mn", "mean": 2.45, "tensor": [[2.56, 0, 0.09], [0, 2.43, 0], [0.13, 0, 2.35]]}, {"site": "Sc", "mean": 3.65, "tensor": [[3.69, -0.2, 0.19], [-0.06, 3.76, 0.11], [0.14, 0.06, 3.5]]}, {"site": "F1", "mean": -1.25, "tensor": [[-0.89, 0, 0.52], [0, -1.15, 0], [0.53, 0, -1.7]]}, {"site": "F2", "mean": -1.22, "tensor": [[-0.78, -0.19, 0.2], [-0.15, -1.8, 0.24], [0.2, 0.28, -1.08]]}, {"site": "F3", "mean": -1.2, "tensor": [[-1.9, -0.11, -0.6], [-0.08, -0.72, -0.04], [-0.6, -0.06, -0.99]]}]}, "structure": {"cell": {"a": 8.868, "b": 6.446, "c": 7.732, "beta": 116.11}, "sites": [["Mn", "4e", 0, 0.4698, 0.25], ["Sc", "4a", 0, 0, 0], ["F", "4e", 0, 0.1072, 0.25], ["F", "8f", 0.0245, 0.3026, 0.9579], ["F", "8f", 0.2467, 0.0431, 0.6349]], "relaxed_in": "r²SCAN+U (U = 1.7 eV on Mn)", "starting_structure": "a calculated one from the Alexandria database"}, "ground_state": {"method": "r²SCAN+U", "program": "dft", "energy_above_hull_meV_per_atom": 42, "magnetic_order": "antiferromagnetic"}, "run_times": {"this_property": ["HSE06 single point (14 atoms, 15 k-points, spin-polarised): 11 s on 16 vCPUs (AMD EPYC).", "HSE06 DFPT permittivity and Born charges with their ground state (14 atoms, 15 k-points, further k-points of its own for the field's response, spin-polarised): 3.0 min on 16 vCPUs (Intel Xeon).", "Together these used 51 vCPU-minutes."]}}